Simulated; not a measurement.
{"what": "The least recoil energy that knocks Cl off a surface, as in sputtering and in the ion step of plasma atomic layer etching", "surface": "Mo(110), with half a layer of O in threefold hollows (2×1), then modified (added Cl: 4 in the cell, or 3.6 per nm²)", "kick": "It's given to the Cl atom, along the outward normal.", "series": "Other records change the material, its ending, the modifier, its coverage, the kicked atoms or the angle.", "method": "Born–Oppenheimer molecular dynamics in plane-wave PAW DFT, with r²SCAN in VASP, a cutoff of 400 eV and no dipole correction. It has a shifted 2×2 mesh, Gaussian smearing of 0.2 eV, whose free energy it follows, and the PAW files Cl, Mo and O.", "search": "The kicked atoms are given one common velocity, and the rest start still, at 0 K. Velocity Verlet moves them on VASP's forces, with no thermostat and a time step that keeps each move under about 0.1 Å. As bonds stretch, the electrons are solved again from spin-polarised starts, and a lower state is taken. A trial near the threshold then goes back to about where that state became the lower. The energy that it still gains is added to the outward motion of the kicked atoms and their ligands. A trial ends once the leading atom has turned back, or has come clear, with whatever it carries, by 2.5 Å more than the covalent radii's sum and at least 4 Å, or by 0.8 Å less once it's over the whole slab and pulled by under 0.2 eV/Å. One that does neither in 1.6 ps or 700 steps, or that nears the slab's next image, counts as not leaving. One that is clear counts as leaving if it has energy to spare. That is its kinetic energy along the normal, less the binding that remains and the numerical drift of the total energy, of which a hot molecule, or one with atoms that weren't kicked, is charged only its rise's share. The binding comes from the slab and the fragment calculated apart, each neutral and as it stands. Kicks are tried until one that takes it off and one that doesn't lie within 6%. That assumes that a stronger kick never does less, which can fail where the atom runs into others or can take them with it. Where that seemed likely, a weaker kick was tried too.", "limits": "This is one site and one direction, and counts only the first flight. What leaves is taken to be neutral, and the electrons stay in their lowest state that was found. Their total spin is free to change, which a real flight may be too quick for, and would then cost more. There are no vibrations, which would spread the threshold, and no spin–orbit coupling, which would lower it for a heavy open-shell atom. It isn't the ion energy at which sputtering begins, since an ion passes on only part of its energy, and that has to be turned outwards.", "check_against_measurements": "Three thresholds in r²SCAN were checked against electron-beam damage. A threshold's largest part is the energy to free an atom, which was checked by 24 elements' cohesive energies, without zero-point or spin–orbit terms. In r²SCAN those are a mean of 0.36 eV (6%) off, and the differences between elements 0.51 eV (25%), of which 94% have the right sign. The three thresholds meet the marks that were set beforehand, but those differences miss theirs, of 20%, so a comparison between elemental solids is rough. Its bonds to other elements weren't checked.", "slab": "Mo₆₄Cl₄O₈, over 112 Å². The slab was cut from the bulk crystal, with 4 atomic layers. The lowest 2 are held at the bulk's places. Of the surface before its modification: The pattern of O is borrowed from W(110). The modified layer is the lowest, in r²SCAN+rVV10 in our DFT code, of those that learned potentials proposed after 7,759 trial structures. A plasma leaves a layer that is less ordered, and often thicker. Its lattice is r²SCAN+rVV10's, from our DFT code. Its free atoms were relaxed in r²SCAN in VASP, to a largest force of 0.03 eV/Å.", "threshold_in_r²SCAN": {"eV": 4.16, "between_eV": [4.065, 4.289], "found": "where the spare energy vanishes, by interpolation", "the_Cl_leaves_just_above_it_as": "Cl", "ratio_to_the_frozen_removal_energy": 1.02}, "the_kicked_atoms": {"about": "In r²SCAN, before the kick. Bonds are judged by distance, up to 1.25 times the covalent radii's sum, but none is counted between a compound's cations, and only one for an H on a non-metal. Bader's charges scatter by about 0.1 e between like atoms.", "kicked_mass_Da": 35.5, "depth_of_the_Cl_under_the_highest_atom_Å": 0.0, "bonds_to_the_rest_Å": {"Cl–Mo": [2.5, 2.58, 2.6]}, "Bader_charges_e": {"the_kicked_Cl": -0.51, "mean_of_the_atoms_that_hold_it": {"Mo": 0.57}}}, "frozen_removal_energy": {"about": "The energy to take the kicked atoms far away with every atom frozen, theirs and the slab's, as single points on the r²SCAN structure. The slab and the free atoms are each neutral, and each the lowest that a few starting spins led to. The other methods start from r²SCAN's electronic states, and only rVV10 has long-range dispersion. Nothing relaxes, so it's more than a desorption energy.", "eV": {"r²SCAN": 4.07, "r²SCAN+rVV10": 4.28, "PBEsol": 4.37, "RPBE": 3.48}, "the_methods": "agree that it costs energy", "spread_eV": 0.88, "spread_%_of_r²SCAN's": 21.7, "moments_in_r²SCAN_μB": {"free Cl": 1, "the slab that is left": 0.0}}, "trials_in_r²SCAN": [{"kick_eV": 4.065, "outcome": "Cl comes clear, but would fall back", "after_fs": 116, "steps_calculated": 43, "highest_rise_Å": 2.93, "kinetic_energy_along_the_normal_eV": 0.36, "binding_that_remains_eV": 0.47, "spare_eV": -0.09, "gained_by_changes_of_spin_state_eV": 0.02, "drift_of_the_total_energy_%_of_the_kick": -0.4}, {"kick_eV": 4.289, "outcome": "Cl leaves", "after_fs": 94, "steps_calculated": 36, "highest_rise_Å": 2.77, "kinetic_energy_along_the_normal_eV": 0.64, "binding_that_remains_eV": 0.54, "spare_eV": 0.12, "gained_by_changes_of_spin_state_eV": 0.02, "drift_of_the_total_energy_%_of_the_kick": -0.6}, {"kick_eV": 5.994, "outcome": "Cl leaves", "after_fs": 70, "steps_calculated": 34, "highest_rise_Å": 3.02, "kinetic_energy_along_the_normal_eV": 2.29, "binding_that_remains_eV": 0.45, "spare_eV": 1.86, "gained_by_changes_of_spin_state_eV": 0.01, "drift_of_the_total_energy_%_of_the_kick": -0.5}], "the_slowest_flight_that_left": {"about": "In r²SCAN, after the kick of 4.289 eV. The rise, the kinetic energy and the pull are along the normal, for the centre of mass of the kicked atoms with any ligands that hung on them, less any that have broken away. Their moment is that within the PAW spheres, which hold only part of it.", "columns": ["fs", "rise_Å", "kinetic_energy_eV", "the_cell's_potential_energy_eV", "pull_back_eV_per_Å", "moment_μB"], "rows": [[10.69, 0.5, 3.61, 0.67, 2.12, 0.0], [23.83, 1.03, 2.47, 1.76, 2.06, 0.0], [40.06, 1.56, 1.54, 2.66, 1.48, 0.0], [58.06, 2.03, 1.0, 3.2, 0.89, 0.0], [82.06, 2.54, 0.71, 3.47, 0.37, 0.35]], "hardest_pull_eV_per_Å": 2.22, "at_a_rise_of_Å": 0.68, "as_Cl_comes_clear": {"angle_from_the_normal_deg": 1, "kinetic_energy_of_its_sideways_motion_eV": 0.0, "kinetic_energy_of_the_slab_eV": 0.11, "largest_move_of_an_atom_of_the_slab_Å": 0.12}}, "least_energy_of_a_particle_that_could_give_the_kick": {"about": "By the kinematics of one elastic head-on collision, from the r²SCAN threshold. They hold only for one direct hit from behind the atom, as by an electron that has crossed a thin foil, and aren't thresholds for a plasma's ions.", "an_ion_eV": {"He": 11.4, "Ne": 4.5, "Ar": 4.18, "Kr": 4.98, "Xe": 6.22}, "an_electron_keV": 63.3}, "tests_of_the_method": {"The frozen removal energy in r²SCAN on a Γ-centred 3×3 mesh": {"eV": 4.05, "difference_eV": -0.02, "difference_%": -0.4}}, "structure": {"about": "In Å, with atoms counted from 0.", "cell": [[10.891, 0.0, 0.0], [-3.63, 10.268, 0.0], [0.0, 0.0, 22.7]], "symbols": ["Mo", "Mo", "Mo", "Mo", "Mo", "Mo", "Mo", "Mo", "Mo", "Mo", "Mo", "Mo", "Mo", "Mo", "Mo", "Mo", "Mo", "Mo", "Mo", "Mo", "Mo", "Mo", "Mo", "Mo", "Mo", "Mo", "Mo", "Mo", "Mo", "Mo", "Mo", "Mo", "Mo", "Mo", "Mo", "Mo", "Mo", "Mo", "Mo", "Mo", "Mo", "Mo", "Mo", "Mo", "Mo", "Mo", "Mo", "Mo", "Mo", "Mo", "Mo", "Mo", "Mo", "Mo", "Mo", "Mo", "Mo", "Mo", "Mo", "Mo", "O", "O", "O", "O", "O", "O", "O", "O", "Cl", "Cl", "Mo", "Mo", "Mo", "Mo", "Cl", "Cl"], "positions": [[0.908, 1.284, 2.0], [0.0, 3.851, 2.0], [-0.908, 6.418, 2.0], [-1.815, 8.985, 2.0], [3.63, 1.284, 2.0], [2.723, 3.851, 2.0], [1.815, 6.418, 2.0], [0.908, 8.985, 2.0], [6.353, 1.284, 2.0], [5.446, 3.851, 2.0], [4.538, 6.418, 2.0], [3.63, 8.985, 2.0], [9.076, 1.284, 2.0], [8.168, 3.851, 2.0], [7.261, 6.418, 2.0], [6.353, 8.985, 2.0], [1.815, 2.567, 4.223], [0.908, 5.134, 4.223], [0.0, 7.701, 4.223], [2.723, 0.0, 4.223], [4.538, 2.567, 4.223], [3.63, 5.134, 4.223], [2.723, 7.701, 4.223], [5.446, 0.0, 4.223], [7.261, 2.567, 4.223], [6.353, 5.134, 4.223], [5.446, 7.701, 4.223], [8.168, 0.0, 4.223], [-0.908, 2.567, 4.223], [-1.815, 5.134, 4.223], [-2.723, 7.701, 4.223], [0.0, 0.0, 4.223], [2.787, 3.793, 6.487], [1.851, 6.374, 6.481], [0.882, 8.963, 6.397], [3.636, 1.274, 6.446], [5.462, 3.843, 6.441], [4.586, 6.391, 6.487], [3.646, 8.968, 6.526], [6.326, 1.302, 6.398], [8.147, 3.879, 6.407], [7.27, 6.446, 6.42], [6.356, 8.987, 6.467], [9.056, 1.293, 6.52], [0.029, 3.834, 6.506], [-0.923, 6.428, 6.441], [-1.808, 8.989, 6.441], [0.927, 1.271, 6.488], [3.781, 5.027, 8.73], [2.739, 7.606, 8.579], [5.357, -0.22, 8.619], [4.619, 2.264, 8.681], [6.531, 5.313, 8.607], [5.444, 7.77, 8.843], [4.401, 10.373, 8.598], [7.221, 2.81, 8.665], [0.987, 5.094, 8.589], [0.057, 7.654, 8.715], [-0.89, 10.182, 8.65], [1.85, 2.508, 8.82], [4.001, 6.73, 9.871], [5.7, 9.532, 9.895], [6.49, 1.147, 9.677], [5.459, 3.885, 9.685], [-0.336, 5.983, 9.857], [-1.38, 8.609, 9.848], [0.297, 1.666, 9.872], [2.251, 4.229, 9.885], [3.183, 1.488, 10.674], [1.607, 8.525, 10.646], [9.15, 5.136, 8.663], [8.138, 7.754, 8.619], [10.843, 0.01, 8.742], [9.941, 2.61, 8.594], [10.524, -3.473, 10.66], [8.716, 3.442, 10.643]], "held_atoms": [0, 1, 2, 3, 4, 5, 6, 7, 8, 9, 10, 11, 12, 13, 14, 15, 16, 17, 18, 19, 20, 21, 22, 23, 24, 25, 26, 27, 28, 29, 30, 31], "kicked_atoms": [68], "direction_of_the_kick": [0, 0, 1], "moves_of_over_0.2_Å_by_the_end_of_the_trial_at_4.289_eV": {"Cl 68": [-0.01, 0.03, 2.77]}}, "run_times": ["r²SCAN relaxation in VASP (76 atoms): 2,472 s on 32 vCPUs (Intel Xeon).", "single point in VASP (r²SCAN), 7 runs (75 to 76 atoms): 403 to 1,200 s each on 32 vCPUs (AMD EPYC, Intel Xeon).", "single points of a free atom or molecule in VASP, in several spin states (r²SCAN) (1 atoms): 31 s on 16 vCPUs (AMD EPYC).", "a leg of a r²SCAN trajectory in VASP, 7 runs (76 atoms): 2,261 to 7,248 s each on 32 vCPUs (AMD EPYC, Intel Xeon).", "single points in VASP (r²SCAN, r²SCAN+rVV10, PBEsol, RPBE), 2 runs (75 to 76 atoms): 360 to 457 s each on 32 vCPUs (AMD EPYC).", "single points of a free atom or molecule in VASP, in several spin states (r²SCAN, r²SCAN+rVV10, PBEsol, RPBE) (1 atoms): 41 s on 16 vCPUs (AMD EPYC).", "r²SCAN single point in VASP, with Bader's charges by critic2 (76 atoms): 230 s on 32 vCPUs (AMD EPYC)."]}